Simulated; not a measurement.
{"step": "Ir(CH2CHCH2)3* → Ir(CH2CHCH2)2* + CH2CHCH2*", "face": "Ir(211)", "about": "Part of a network of reactions for the thermal atomic layer deposition of Ir on itself. The slab was cut from the crystal at rev-vdW-DF2's lattice (a = 3.859 Å), and is 8.5 Å thick, with its lowest 50% of atoms held. It has (111) terraces three atoms wide, between (100) steps. In rev-vdW-DF2's tests of this slab with Cl, CO and an adatom, a finer k-mesh than the energies' moved an energy of adsorption by up to 0.008 eV (0.4%), a wider cell (where the site was the same) by 0.009 eV (0.5%), and more held layers by 0.02 eV (1.2%), where the percentages are of those energies' mean size.", "method": "Plane-wave PAW DFT in our DFT code. rev-vdW-DF2 made the structures and vibrations, from starts that learned potentials proposed, and r²SCAN+rVV10, optB88-vdW and RPBE are single points on those structures. optB88-vdW is close kin to rev-vdW-DF2, so their agreement shows little, and RPBE has no dispersion, so it binds large fragments too weakly. A star marks what is adsorbed. Each fragment is alone in its cell on a clean face, where a film that grows is crowded and rough. Energies are electronic, with no zero-point energy unless they say so. The slab is Ir120, with its lowest 60 atoms held, in a cell of 1.82 nm² by 25 Å, with a dipole correction. Its k-mesh is 2×2 shifted for structures and 2×2 shifted for energies, which are extrapolated from a Gaussian smearing of 0.2 eV. Each energy had a search for lower electronic states. rev-vdW-DF2's also tested for a magnet, and the other methods have spin only where it found one. Wavenumbers are with the slab held still, so by the reduced mass the stretch of a bond to one of its atoms is too low, by up to about half where that atom is much the lighter. Reactants and products are each at their lowest found, and apart, from runs that aren't among those timed here. For a metal complex that any cycle doses, a whole silane, H2, O2, O3 and N2O, that is only among the forms in which it lands from the gas. Free molecules and solids were relaxed in rev-vdW-DF2 too, in cells and meshes of their own, and each method has one cutoff for them and the slab. Atoms count as bonded within 1.22 times the sum of their covalent radii plus 0.1 Å, and hollows of different stacking aren't told apart.", "search": "The learned potential PET-MAD began 32 scans, and refined the lowest, which it also tried at 24 other places. Another learned potential climbed from 32 copies of the lowest tops. DFT tried 2 of the lowest paths, and a lower one may exist. Moves between sites and conformers are taken to be faster than the step. One calculator jumped between all these structures, which is the likely cause of any warning on its trajectory's energy.", "known_errors": ["Against 15 barriers of small molecules on Ru, Rh, Ir and NiAl, derived from measurements (three are those of functionals that match molecular beams, one of them RPBE), the mean absolute error was 0.41 eV (46% of the mean size) in rev-vdW-DF2, 0.50 (55%) in r²SCAN+rVV10, 0.35 (39%) in optB88-vdW and 0.16 (18%) in RPBE. On average rev-vdW-DF2 put the 7 from the gas 0.56 eV (77%) too low, the 5 splittings on the surface 0.29 eV (31%) too low and the 3 recombinations 0.28 eV (22%) too high. In rev-vdW-DF2, 29 differences between them of over 0.2 eV (0.87 on average) were 58% off, and 86% had the right sign. So rev-vdW-DF2 missed our pass mark (0.2 eV and 25%, with differences under 50% off and 85% right in sign). RPBE met it. Trends between faces are barely tested. No measured case had a halogen, a precursor or a large ligand, or was on Mo or a silicide.", "In all 26 whole reactions that were checked against tabulated enthalpies (of metal halides, carbonyls and RuO₄), all four methods put the way from the gaseous precursor to the film too far uphill, by a mean 1.6 to 1.9 eV a molecule (47% to 57% of the mean size). Their spread doesn't show this error, and how it's shared among the steps is unknown.", "A random 162 steps were searched again on PET-MAD alone, about three times as hard and from another seed. In rev-vdW-DF2 its top was over 0.1 eV lower (about 14% of a typical barrier) in 24, and that much higher in 11. Only 10 of the lower ones were converged saddles that lead to the products, and those were at most 0.5 eV lower.", "As a test of the program alone, VASP made r²SCAN+rVV10 single points on the same structures for 1099 steps of smaller fragments without spin. Its barriers differed from our DFT code's by a mean 0.004 eV (0.6% of their mean size), and by at most 0.03."], "outcome": "The top is a saddle that was converged on DFT's forces, with a negative curvature along its mode. DFT relaxations from its two sides gave the structures before and after it. Those could stop at 0.05 eV/Å, so either may be a shelf and no true minimum.", "top_above_the_reactants_eV": {"rev-vdW-DF2": 0.21, "r²SCAN+rVV10": 0.23, "optB88-vdW": 0.19, "RPBE": 0.16, "range": "0.07 eV, 35% of their mean size (0.04 eV without RPBE)"}, "top_above_the_free_molecule_eV": {"rev-vdW-DF2": -5.31, "r²SCAN+rVV10": -6.09, "optB88-vdW": -5.13, "RPBE": -2.7, "range": "3.39 eV, 71% of their mean size (0.96 eV without RPBE)", "signs": "agree"}, "reaction_energy_eV": {"rev-vdW-DF2": -1.44, "r²SCAN+rVV10": -1.48, "optB88-vdW": -1.48, "RPBE": -1.72, "range": "0.28 eV, 18% of their mean size (0.04 eV without RPBE)", "signs": "agree"}, "rates": {"about": "By transition-state theory, at kT/h over the highest in free energy of the top and the two sides, with no tunnelling, diffusion or count of equivalent paths. Where two fragments meet, a constant is per site, and is to be multiplied by both coverages. The adsorbate's atoms vibrate harmonically on a rigid slab, with imaginary modes and those under 50 cm⁻¹ raised to that, which understates the entropy of what is loosely bound.", "°C": [200, 300, 400], "forward": {"rev-vdW-DF2_zero_point_change_to_the_top_eV": -0.03, "rev-vdW-DF2_prefactor_over_the_top_at_300_°C_per_s": "8.2e+12", "log10_rate_constant_per_s": {"rev-vdW-DF2": [11.0, 11.4, 11.6], "r²SCAN+rVV10": [10.7, 11.1, 11.4], "optB88-vdW": [11.1, 11.5, 11.7], "RPBE": [11.5, 11.8, 12.0], "range": [0.8, 0.7, 0.6], "range_without_RPBE": [0.4, 0.4, 0.3]}}, "backward": {"rev-vdW-DF2_zero_point_change_to_the_top_eV": -0.02, "rev-vdW-DF2_prefactor_over_the_top_at_300_°C_per_s": "6.6e+11", "log10_rate_constant_per_s": {"rev-vdW-DF2": [-5.5, -2.5, -0.3], "r²SCAN+rVV10": [-6.2, -3.1, -0.9], "optB88-vdW": [-5.8, -2.7, -0.5], "RPBE": [-8.0, -4.5, -2.1], "range": [2.5, 2.0, 1.8], "range_without_RPBE": [0.7, 0.6, 0.6]}}, "from_the_gas": {"about": "Of an ideal gas that is trapped at every collision, and then either leaves or takes this step, on 15 sites a nm².", "collisions_per_site_and_s_at_10_Pa": [4500.0, 4100.0, 3800.0], "log10_chance_per_collision": {"rev-vdW-DF2": [0.0, 0.0, 0.0], "r²SCAN+rVV10": [0.0, 0.0, 0.0], "optB88-vdW": [0.0, 0.0, 0.0], "RPBE": [0.0, 0.0, 0.0], "range": [0.0, 0.0, 0.0], "range_without_RPBE": [0.0, 0.0, 0.0]}}}, "in_rev-vdW-DF2": {"apart": {"Ir(CH2CHCH2)3*": "Ir to 5 Ir; C to 1 Ir (×4); C to 2 Ir; H to 1 Ir", "Ir(CH2CHCH2)2*": "Ir to 5 Ir; C to 1 Ir (×3)", "CH2CHCH2*": "C to 1 Ir (×2); C to 2 Ir"}, "along_the_path": {"before": {"eV_against_the_top_on_the_structures_mesh": -0.05, "parting_Ir1–C23_Å": 2.22, "bonded": "Ir to 5 Ir; C to 1 Ir (×5); H to 1 Ir"}, "top": {"eV_against_the_top_on_the_structures_mesh": 0.0, "parting_Ir1–C23_Å": 2.38, "bonded": "Ir to 5 Ir; C to 1 Ir (×4); C to 2 Ir; H to 1 Ir"}, "after": {"eV_against_the_top_on_the_structures_mesh": -0.69, "parting_Ir1–C23_Å": 3.5, "bonded": "Ir to 5 Ir; C to 1 Ir (×5); C to 2 Ir; H to 1 Ir"}}, "at_the_top": {"bonds_to_the_slab_Å": {"Ir1–Ir(s)": [2.69, 2.72, 2.72, 2.81, 2.87], "C2–Ir(s)": [2.15], "C5–Ir(s)": [2.22], "C10–Ir(s)": [2.12, 2.48], "H11–Ir(s)": [1.95], "C18–Ir(s)": [2.11], "C21–Ir(s)": [2.17]}, "own_bonds_Å": {"C2–C5": 1.44, "Ir1–C7": 2.22, "C5–C7": 1.51, "C10–H11": 1.17, "Ir1–C13": 2.26, "C10–C13": 1.48, "Ir1–C15": 2.19, "C13–C15": 1.41, "C18–C21": 1.48, "Ir1–C23": 2.38, "C21–C23": 1.46}, "bader_charge_e": -0.26, "bader_charges_e": {"Ir1": 0.28, "C2": -0.12, "C5": -0.07, "C7": -0.11, "C10": -0.18, "C13": -0.06, "C15": -0.09, "C18": -0.13, "C21": -0.09, "C23": -0.12}, "work_function_eV": {"clean": 5.53, "with_it": 4.63}, "d_band_centre_of_the_bonded_atoms_when_clean_eV": -2.04, "largest_move_of_a_slab_atom_Å": 0.16, "wavenumbers_cm-1": "127i 69 88 95 96 123 145 157 180 213 218 248 288 312 349 370 377 385 439 447 452 506 539 546 634 641 676 708 743 797 825 850 881 897 908 933 934 948 953 969 1000 1006 1014 1104 1122 1131 1140 1140 1164 1188 1220 1316 1321 1323 1367 1387 1393 1399 1413 1467 2209 2815 2916 2944 2956 2967 2973 2980 2989 2994 3010 3013 3066 3089 3094", "structure_Å": "Ir1 0.00 0.00 0.97; C2 3.61 2.64 2.21; H3 3.10 3.59 2.43; H4 4.57 2.51 2.72; C5 2.79 1.48 1.95; H6 3.22 0.52 2.26; C7 1.28 1.51 1.97; H8 0.91 2.49 1.59; H9 0.99 1.44 3.04; C10 -1.16 -2.74 1.76; H11 -0.99 -3.90 1.82; H12 -1.86 -2.54 2.58; C13 0.16 -2.07 1.85; H14 0.96 -2.58 1.30; C15 0.57 -1.09 2.78; H16 -0.07 -0.83 3.63; H17 1.64 -0.99 2.96; C18 -2.67 3.13 2.05; H19 -1.67 3.52 2.26; H20 -3.44 3.66 2.65; C21 -2.77 1.65 2.11; H22 -3.76 1.26 2.38; C23 -1.63 0.83 2.50; H24 -0.87 1.38 3.07; H25 -1.93 -0.11 2.98; Ir(s) -0.31 1.35 -1.34; Ir(s) 0.23 -1.34 -1.38; Ir(s) 2.10 0.38 -0.71; Ir(s) -2.52 0.88 0.10; Ir(s) -2.02 -1.82 0.06; Ir(s) 3.84 2.18 0.12; Ir(s) -1.48 -4.49 0.03; Ir(s) -3.17 3.54 0.05"}}, "notes": ["Whatever has over nine atoms other than H is in a wider cell than the rest. Each energy is taken against its own cell's clean slab."], "run_times": ["a search for a fragment's poses with the learned potential PET-MAD (145 atoms): 1,991 s on 16 vCPUs (Intel Xeon).", "a search for a step's saddles with the learned potential PET-MAD (145 atoms): 4,194 s on 16 vCPUs (Intel Xeon).", "rev-vdW-DF2 search for a saddle and its ends in our DFT code, with the learned potential PET-MAD choosing the steps (145 atoms): 3,854 s on 16 vCPUs (Intel Xeon).", "rev-vdW-DF2 relaxation of a slab in our DFT code (120 atoms): 117 s on 16 vCPUs (AMD EPYC).", "rev-vdW-DF2 single point on a slab in our DFT code, with a search for lower electronic states, 3 runs (120 to 145 atoms): 74 to 692 s each on 16 vCPUs (AMD EPYC).", "r²SCAN+rVV10 single point on a slab in our DFT code, with a search for lower electronic states, 2 runs (120 to 145 atoms): 294 to 296 s each on 16 vCPUs (AMD EPYC).", "optB88-vdW single point on a slab in our DFT code, with a search for lower electronic states, 2 runs (120 to 145 atoms): 106 to 123 s each on 16 vCPUs (AMD EPYC).", "RPBE single point on a slab in our DFT code, with a search for lower electronic states, 2 runs (120 to 145 atoms): 81 to 93 s each on 16 vCPUs (AMD EPYC).", "searches for saddles and their ends with a learned potential, and not DFT (145 atoms): 47 s on one shared H100.", "rev-vdW-DF2 force constants of an adsorbate by finite differences in our DFT code, 5 runs (145 atoms): 1,261 to 3,018 s each on 16 vCPUs (AMD EPYC, Intel Xeon)."]}